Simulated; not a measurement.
{"formula": "CaPd2Sn", "space_group": "P6_3/mmc", "property": "orbital make-up of the electronic states", "method": {"name": "r²SCAN, with Löwdin's projections of the states", "program": "our DFT code", "known_error": "In our tests on 61 crystals, our DFT code and VASP agreed within 0.05 eV on a centre and 1 point on a share nine times in ten, but another choice of orbitals often changes a share by 10 to 60% of itself, and typically moves a centre by 0.1 eV, or by 0.3 for an early metal's d and 0.7 for a metal's p."}, "notes": ["Our DFT code projects the states on free atoms' orbitals, made orthogonal by Löwdin's method, and our own script averages over energy, so counts and shares are approximate.", "A shell's centre is the mean energy of the middle 80% of its filled states, over all its element's atoms, and its marks are the means around their 10% and 90% points. Its count includes its share of the bonds, so a formally empty shell has one too.", "Energies are from the Fermi level, and states are counted down to −12 eV, or −17 for Sn 5s and Sn 5p. A shell may have gaps between its marks, so its centre is a mean and needn't be a level. Weight in a distant band can pull a mark far out, and the centre too.", "Densities of states are of both spins, and are converged to about 5%, except beside narrow peaks and in dips. Those at the Fermi level are averaged over about 0.1 eV, so beside a steep edge they take in its tail.", "The rest of the states lies in shells that aren't named, such as most elements' outer s, or in no orbital, as between the atoms. Most metals' empty p shells aren't projected on, so their neighbours' counts and shares take in part of that weight.", "The empty d shell of Ca is projected on for the shares, and not for the counts.", "The d shell of Ca is wide enough to take in part of the neighbours' states, so its weight at the Fermi level can be too high.", "These states are calculated without spin–orbit coupling, which would split Sn 5p."], "caution": "The crystal's structure or ground state is in some doubt; see the notes after the results.", "structure": {"cell": {"a": 4.569, "c": 9.181}, "sites": [["Ca", "2c", "1/3", "2/3", 0.25], ["Pd", "4f", "1/3", "2/3", 0.5727], ["Sn", "2a", 0, 0, 0]], "relaxed_in": "r²SCAN", "starting_structure": "a calculated one from the Open Quantum Materials Database"}, "values": {"filled_shells": {"Pd 4d": {"electrons_per_atom": 9.5, "centre_eV": -3.02, "lower_mark_eV": -4.4, "upper_mark_eV": -1.9}, "Sn 5s": {"electrons_per_atom": 1.5, "centre_eV": -7.68, "lower_mark_eV": -8.9, "upper_mark_eV": -1.9}, "Sn 5p": {"electrons_per_atom": 3.0, "centre_eV": -2.92, "lower_mark_eV": -5.0, "upper_mark_eV": -0.3}}, "states_at_the_fermi_level_per_eV_per_atom": 0.52, "mean_states_per_eV_per_atom_in_ranges_from_the_fermi_level": {"−1.5 to 0 eV": 0.44, "−0.3 to 0 eV": 0.53, "0 to 0.3 eV": 0.49, "0 to 1.5 eV": 0.42}, "shares_at_the_fermi_level_percent": {"Sn 5p": 40, "Pd 4d": 24, "Ca 3d": 15, "Sn 5s": 2, "the rest": 19}, "states_at_the_fermi_level_per_eV_per_atom_of_its_element": {"Ca 3d": 0.32, "Pd 4d": 0.25, "Sn 5s": 0.045, "Sn 5p": 0.85}}, "ground_state": {"method": "r²SCAN", "program": "our DFT code", "energy_above_hull_meV_per_atom": 19, "magnetic_order": "none"}, "notes_on_the_results": {"notes": ["Within 1.5 eV of the Fermi level the density of states, per eV and atom and averaged over about 0.1 eV, is highest (0.56) at +1.20 eV. Within 1.5 eV of the Fermi level it is lowest (0.27) at +0.90 eV.", "The remaining notes are on the crystal's structure and ground state.", "The crystal lies 19 meV per atom above another structure of this formula, one built by analogy with a form of EuPd₂Ge, in space group Pna2_1."]}, "run_times": {"this_property": ["Our DFT code, r²SCAN single point with density of states, 2 runs (8 atoms, 324 k-points, 2,023-point k-mesh for the density of states): 33 to 37 s each on 4 vCPUs (AMD EPYC).", "Of these, the runs added for the analysis of the shells (methods run: r²SCAN) used 2.2 vCPU-minutes.", "Of these, the runs added for the analysis of the Fermi level (methods run: r²SCAN) used 2.5 vCPU-minutes.", "A calculation may also rest on runs that weren't added for it."]}}